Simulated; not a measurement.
{"formula": "Ti2NbB6", "space_group": "P6/mmm", "property": "plasma frequency and Fermi velocity", "method": {"name": "r²SCAN", "program": "The DFT code and BoltzTraP2 26.3.1", "known_error": "In our tests on 28 metals, its plasma frequencies missed the measured ones by 13% in the median and were mostly too high, most of all in the magnets Fe and FeSn, at 1.7 and 2.6 times the measured."}, "notes": ["BoltzTraP2 interpolated the bands from 540 irreducible k-points. The sums over the Fermi surface are at 300 K, without spin–orbit coupling. The plasma frequency is Drude's, unscreened. All electrons are taken to have one mean free path λ, which isn't calculated. Correlations that make electrons heavier are left out."], "structure": {"cell": {"a": 5.289, "c": 3.254}, "sites": [["Ti", "2c", "1/3", "2/3", 0], ["Nb", "1a", 0, 0, 0], ["B", "6k", 0.3362, 0, 0.5]], "relaxed_in": "r²SCAN", "starting_structure": "a calculated one from the Alexandria database"}, "values": {"plasma_frequency_eV": 6.23, "rms_fermi_velocity_1e5_m_per_s": 7.58, "resistivity_times_mean_free_path_1e-16_ohm_m2": 9.85, "lowest_plasma_frequency_eV": 6.21, "highest_plasma_frequency_eV": 6.27, "resistivity_times_mean_free_path_along_best_axis_1e-16_ohm_m2": 9.65, "resistivity_times_mean_free_path_along_worst_axis_1e-16_ohm_m2": 9.95}, "ground_state": {"method": "r²SCAN", "program": "dft", "energy_above_hull_meV_per_atom": 0, "magnetic_order": "none"}, "notes_on_the_results": {"notes": ["The plasma frequency is 6.21 eV in the ab plane and 6.27 along c, with a root mean square of 6.23. On their own k-mesh, these sums have 0.23 states per eV and atom at the Fermi level.", "The resistivity times λ is 9.95 × 10⁻¹⁶ Ω m² in the ab plane and 9.65 along c, with a harmonic mean of 9.85."]}, "run_times": {"this_property": ["r²SCAN single point with band energies, 2 runs (9 atoms, 768 k-points): 11 s (bands at 96 k-points) and 11 s (bands at 220 k-points) on 4 vCPUs.", "r²SCAN single point with band energies, 3 runs (9 atoms, 768 k-points): from 7 s (bands at 320 k-points) to 8 s (bands at 540 k-points) on 16 vCPUs (AMD EPYC), summing to 23 s.", "BoltzTraP2, band interpolation and Boltzmann transport, 3 runs (9 atoms, 4 bands): from 9 s (540 irreducible k-points) to 10 s (220 irreducible k-points) on 4 vCPUs (AMD EPYC), summing to 29 s.", "Together these used 9.5 vCPU-minutes."]}}